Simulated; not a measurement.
{"formula": "TbGa2", "space_group": "P6/mmm", "property": "optical response and colour of a metal", "method": {"name": "r²SCAN", "program": "our DFT code", "known_error": "In our tests on 21 metals, its reflectance near 633 nm missed the measured one by 4 percentage points in the median, but by 19 to 28 in copper, TiN and AuAl₂, and in an earlier test by 38 in VN."}, "notes": ["The spectrum is that of independent particles, without local fields or spin–orbit coupling. The free electrons' damping isn't calculated, but taken as 0.1 eV. The transitions between bands are smeared by 0.1 eV, and their lifetimes, which would smooth peaks and dips, are left out.", "A reflectance is a flat surface's at normal incidence, and the colour is that of its mirror reflection in daylight. They and ε are means over polarisations. The film is free-standing and has that mean ε, and the sunlight is AM1.5G. The sphere is far smaller than the wavelength, and a value for a range is a mean over photon energy. The dip is the lowest clear local minimum from 390 to 750 nm, and its place is only rough.", "The 4f electrons of Tb are held in the core, so every transition from or to them is missing.", "The lowest plasmon is taken as the first energy at which ε₁ rises through zero with an ε₂ under 2, or under 5 if that zero is sharp. The strongest peak of energy loss can lie far higher. Over 8 eV ε₁ often grazes zero, so the plasmon can be many eV wide, and another zero could have counted. Its energy hasn't been tested against measurement.", "The remaining notes are on the crystal's structure and ground state.", "Tb is calculated as trivalent, with its 4f electrons held in the core, so their moment and levels are left out. Its PAW file is pslibrary's, regenerated with an added f projector that was set by agreement with VASP."], "values": {"unscreened_plasma_energy_of_free_electrons_eV": 4.83, "least_unscreened_plasma_energy_over_polarisations_eV": 4.28, "polarisation_of_plasmon_and_onset": "across c", "lowest_plasmon_eV": 14.18, "interband_onset_eV": null, "reflectance_percent": {"450 nm": 44, "550 nm": 45, "633 nm": 48, "650 nm": 51}, "permittivity_at_633_nm": {"ε1": 5.4, "ε2": 11}, "dip_in_reflectance": {"wavelength_nm": 430, "reflectance_percent": 43}, "interband_ε2": {"0.5 eV": 9.2, "0.75 eV": 8.1, "1 eV": 7.3, "1.25 eV": 11, "1.5 eV": 17, "2 eV": 11, "3 eV": 14, "5 eV": 10}, "colour_CIELAB": {"L*": 73, "a*": -1, "b*": 1, "C*": 1}, "sunlight_absorbed_by_an_opaque_piece_percent": 50, "daylight_through_a_10_nm_film_percent": 28, "width_of_hyperbolic_range_eV": 0.0, "absorption_of_a_small_sphere_in_water_um2_per_um3": {"400 to 700 nm": 13, "700 to 1350 nm": 7.2}, "mean_interband_ε2_from_800_to_2500_nm": 10}, "structure": {"cell": {"a": 4.178, "c": 4.134}, "sites": [["Tb", "1a", 0, 0, 0], ["Ga", "2d", "1/3", "2/3", 0.5]], "relaxed_in": "r²SCAN", "starting_structure": "a measured one from the Crystallography Open Database"}, "ground_state": {"method": "r²SCAN", "program": "our DFT code", "energy_above_hull_meV_per_atom": 0, "magnetic_order_without_4f_moments": "none"}, "notes_on_the_results": {"notes": ["The free electrons' plasma energy is 4.83 eV (5.1 across c and 4.3 along c). The plasmon is given for light polarised across c, where the crystal conducts best. That polarisation's ε₁ first rises through zero at 1.02 eV, but with an ε₂ of 9.4 that is too damped to count as a plasmon. The lowest zero that is sharp, or has little loss, is the plasmon at 14.18 eV.", "Up to 8 eV, the mean ε₂ of the transitions between bands has local peaks of 22 at 1.6 eV, 17 at 2.4 eV and 18 at 3.6 eV. For light polarised across c, the ε₂ of the transitions between bands is already over 1 at 0.3 eV, the lowest energy that is looked at, so no onset is given. A clear window, in which it stays under 1 just above the plasmon, is looked for only where the plasmon lies under 5 eV.", "At 633 nm, by axis, ε is −2.6 + 13i across c and 21 + 8.5i along c. Depending on the polarisation, it reflects 51% across c and 44% along c, a contrast of 7 points.", "Between 0.5 and 5 eV, a small sphere of it in water absorbs with its most prominent peak at 1.00 eV, where its cross-section for each volume is 11 μm² per μm³ and ε is −1.2 + 9.3i for the polarisation that absorbs most. By 5 eV that cross-section has risen further, to 51. The sphere's plasmon needs ε₁ near −3.5 and a small ε₂.", "From 5.93 eV to 6.85 eV, ε₁ is negative for one polarisation and positive for another, and that is the widest of several such stretches. But to count as hyperbolic it has to be larger in size than ε₂ in both, and no such range is 0.05 eV wide. Within that stretch it comes nearest at 6.60 eV, where ε is −5.8 + 4.9i across c and 0.95 + 8.6i along c."]}, "run_times": {"this_property": ["Our DFT code, r²SCAN single point with independent-particle optics (3 atoms, 11×11×11 k-mesh, 24 empty bands): 2.0 min on 4 vCPUs (AMD EPYC)."]}}